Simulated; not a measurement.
{"formula": "VNiIrGa", "space_group": "I-4m2", "property": "magnetocrystalline anisotropy and orbital moments", "method": {"name": "r²SCAN with spin–orbit coupling, in the projected form, by second variation, summed by tetrahedra", "program": "dft", "known_error": "On 20 ferromagnetic metals in our tests, given their measured structures and orders, it had the measured easy direction for 16 and the anisotropy constant within a factor of two for 10, but another order can reverse its sign. r²SCAN has no unique form for spins that can tilt. On 60 random magnets with small cells, in the DFT code but with smearing, older PAW data and coarser k-meshes, the spin–orbit part in its multicollinear form, which we trust less, differed from the projected form's by a median of 21%, and had the other sign for 6. In the projected form, second variation came within 10% of self-consistent runs for 56 of the 58 of those that had both."}, "notes": ["The anisotropy field is 2K/M, the magnetic hardness is √(K/μ₀M²), and the bound on the energy product is for a coercivity as large as that field.", "With so heavy an element, second variation can be a third off a self-consistent result.", "The anisotropy is for 0 K, and includes the dipolar energy. We haven't tested the orbital moments against measurements.", "The remaining notes are on the crystal's structure and ground state.", "r²SCAN can give a metal moments that are too large, or that the real one lacks, and can choose the wrong order."], "values": {"anisotropy_constant_MJ_per_m3": 0.54, "anisotropy_energy_meV_per_magnetic_atom": 0.087, "easy_axis": "c", "direction_is_clear_of_the_k_point_error": true, "anisotropy_field_T": 6.1, "magnetic_hardness_parameter": 3.72, "bound_on_the_energy_product_kJ_per_m3": 10, "spin_magnetisation_T": 0.22, "orbital_moments_μB": {"spins along c": {"V": 0.016, "Ni": 0.017, "Ga": -0.004}, "spins along a": {"V": 0.003, "Ni": 0.014, "Ga": 0.0}}}, "structure": {"cell": {"a": 3.834, "c": 7.029}, "sites": [["V", "2a", 0, 0, 0], ["Ni", "2c", 0, 0.5, 0.25], ["Ir", "2d", 0, 0.5, 0.75], ["Ga", "2b", 0, 0, 0.5]], "relaxed_in": "r²SCAN", "starting_structure": "a calculated one from the Alexandria database"}, "ground_state": {"method": "r²SCAN", "program": "dft", "energy_above_hull_meV_per_atom": 28, "magnetic_order": "ferromagnetic"}, "notes_on_the_results": {"notes": ["Spin–orbit coupling is added to the collinear state by second variation. In r²SCAN the spin moments within atomic spheres are V 0.61, Ni 0.37 μB. The magnetic atoms are taken to be those of V and Ni.", "The easy axis is c. Spins at right angles to it, along a, cost 0.087 meV per magnetic atom more, so K = 0.54 MJ/m³, to within about 0.11 from the k-points and how they are summed.", "In meV per magnetic atom, the energy along a less that along c is made of +0.097 from spin–orbit coupling in second variation with smearing, −0.010 from removing the smearing and +0.001 from the dipolar fields between the atoms (without a sample's shape). Half the change in each element's spin–orbit energy is V −0.030, Ni +0.052, Ir +0.096, Ga −0.008. That splits what two elements cause together equally between them, and would add up to the first part if second order were exact.", "Orbital moments are means over a site's atoms, projected on orthogonalised (Löwdin) atomic orbitals, in second variation, and positive where parallel to the atom's spin.", "The dipolar part is summed over the spin density of the run without spin–orbit coupling. It leaves out each atom's field on itself, taking an atom to be all the points that lie nearest to it. With touching spheres as the atoms, it would be +0.000 meV per magnetic atom, in place of +0.001.", "In its projected form, r²SCAN sees the spin density only along the direction that is being tested, so a tilt of the spins away from that direction has no exchange field.", "The finest k-mesh has 23,328 points. The directions' energies are summed on it by tetrahedra, which have no smearing but converge more slowly with the k-mesh. The density, the spin and orbital moments and the elements' shares have a Gaussian smearing of 0.1 eV. The PAW data and the cutoff, of 627 eV, are the defaults of the DFT code."]}, "run_times": {"this_property": ["r²SCAN single point (4 atoms, 864 k-points, spin-polarised): 44 s on 4 vCPUs (Intel Xeon).", "NumPy and SciPy, dipolar sum over the spin density: 4 s on 4 vCPUs (Intel Xeon).", "r²SCAN single point with force-theorem magnetic anisotropy, continued from the converged state, 2 runs (4 atoms, 864 k-points, spin-polarised): 8.2 min (6,912-point k-mesh for the non-self-consistent bands) and 21 min (23,328-point k-mesh for the non-self-consistent bands) on 4 vCPUs (Intel Xeon).", "Together these used 2.0 vCPU-hours."]}}